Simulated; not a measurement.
{"material": "amorphous Al₀.₆Y₀.₄O₁.₂₉N₀.₁₄ on GaN", "family": "amorphous insulators on GaN and silicon carbide", "design": {"channel": "GaN", "host": "Al", "guest": "Y", "share": 0.4, "nitrogen": 0.1}, "what": "band alignment of amorphous Al₀.₆Y₀.₄O₁.₂₉N₀.₁₄ on GaN(0001)", "method": "The line-up is the mean of 10 stacks in r²SCAN, and the insulator's edges are the median of 6 vibrating cells in dielectric-dependent PBE0. All were quenched with the learned potential PET-MAD. The channel's edges are HSE06's, with spin–orbit coupling. The code is our DFT code, but for the channel's lattice and spin–orbit shift and the permittivity, which are VASP's. The interfaces are abrupt, with no interlayer. A stack has a gap if r²SCAN gives it over 0.3 eV at its one k-point. The others are averaged in, and the barriers are unsound if they are the majority. The optical permittivity is from r²SCAN in VASP.", "check_against_measurements": {"summary": "Barriers for holes were compared with 18 photoemission values from three groups, mostly of simple oxides on GaN. A change of insulator within one group's values was 0.63 eV off, against 1.03 eV for predicting no change, but among the metal oxides alone it was hardly better than predicting no change. Barriers for electrons failed the same check (1.6 eV off, no better than no change), and oxynitrides, the interface's own dipole and the other properties are unchecked.", "properties": {"barrier for holes": {"bar": "missed, with an error in a change of 0.63 eV, where 0.5 was allowed and predicting no change gives 1.03", "least_change_taken_as_resolved": "0.65 eV"}}, "failed": {"barrier for electrons": "an error in a change of 1.63 eV, against a bar of 0.50 and 1.60 for predicting no change"}}, "known_limit": "Against 12 measured cases on GaN and SiC, ten of this method's conduction edges were within about 0.8 eV, as often high as low. MgO's was about 3 eV too low, and that of an oxide of Al and Ti 1.5 eV too high. So a change in the barrier for electrons between insulators was no better than predicting none.", "caveats": ["By our own rule, a cell is partly crystallised if its cations' strongest Bragg peak is over half a perfect crystal's. Glassy ones have 0.15 to 0.4 of it, and some lie between.", "The hybrid's gaps of these glasses can miss those of real films by about 2 eV either way. Silica's is 9.9 eV against a measured 8.9 (Afanas'ev and Stesmans, 2000), and MgO's barriers on GaN are 2.3 eV for holes and 0.1 for electrons, against a measured 1.2 and 2.8 (Supardan and colleagues, 2019)."], "against_photoemission": "This very pair wasn't compared. In the check's Al₂O₃ on GaN, the insulator's conduction edge over the channel's valence edge is 0.13 eV above the median of 3 series of measurements (whose values span 0.8 eV), and the barrier for holes is within 0.1 eV of the median of 2 series of measurements (whose values span 0.8 eV). In the check's Al₀.₆₄Ti₀.₃₆O₁.₆₈ on GaN, the insulator's conduction edge over the channel's valence edge is 1.55 eV above one group's measured value, and the barrier for holes is 0.66 eV above one group's measured value. Nitrogen moves the valence edge, and this design may miss by another amount.", "percent_of_stacks_with_a_gap": 100.0, "channel_gap_ev": 3.154, "values": {"electron_barrier_ev": 1.726, "hole_barrier_ev": 0.839, "insulator_gap_ev": 5.719, "density_g_cm3": 3.84, "optical_permittivity": 3.272}, "standard_errors_of_sampling": {"electron_barrier_ev": 0.144, "hole_barrier_ev": 0.154, "insulator_gap_ev": 0.066, "density_g_cm3": 0.027, "optical_permittivity": 0.021}, "partly_crystallised_but_counted_with_the_rest": {"stacks": "0 of 10", "cells_of_the_glass": "0 of 6"}, "definitions": "The barrier for holes is the channel's valence edge less the insulator's, and that for electrons is the insulator's conduction edge less the channel's. By our own rule, the glass's valence edge passes over one filled level for every 20 anions, which in oxides usually puts it 0.2 to 0.7 eV under the highest, and with nitrogen can put it further. Its conduction edge passes over up to as many empty levels that are spread over fewer than ten atoms.", "run_times": ["r²SCAN and HSE06 on the channel's crystal in our DFT code (4 atoms): 11 s on 16 vCPUs (Intel Xeon).", "melt, quench and vibrations of the glass with PET-MAD, 6 runs (114 atoms): 3,074 to 3,183 s each on 4 vCPUs (AMD EPYC).", "r²SCAN relaxation of the glass in our DFT code, 6 runs (114 atoms): 112 to 227 s each on 16 vCPUs (AMD EPYC).", "levels of the glass in our DFT code, once with HSE06 and twice with dielectric-dependent PBE0, 6 runs (114 atoms): 201 to 405 s each on 16 vCPUs (AMD EPYC, Intel Xeon).", "melt and quench of the insulator on the channel with PET-MAD, 10 runs (298 atoms): 1,437 to 3,565 s each on 16 vCPUs (AMD EPYC).", "r²SCAN relaxation of the stack in our DFT code, 10 runs (388 atoms): 409 to 1,476 s each on 16 vCPUs (AMD EPYC, Intel Xeon)."]}